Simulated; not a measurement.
{"formula": "GdMoO4F", "space_group": "P2_1/c", "property": "band gap and magnetic moments under pressure", "method": {"name": "r²SCAN, from cells of slightly less and more volume with the shape and atoms relaxed, at 0 K", "program": "dft", "known_error": "In our tests of r²SCAN on nine mostly stiff crystals without moments, the gap's dE/d ln V was on average 1.0 eV from the measured one and its dE/dP 7 meV per GPa, though a soft crystal's error per GPa can be many times that, and those tests say nothing of a magnet's slopes."}, "notes": ["The remaining notes are on the crystal's structure and ground state.", "In a wide-gap oxide of Ti, V, Nb, Ta, Mo or W, the gap in r²SCAN is typically 0 to 15% below the measured edge of absorption, by our tests.", "r²SCAN can choose the wrong magnetic order, or give one to a crystal that really has none."], "caution": "Some of these results are doubtful; see the notes after them.", "structure": {"cell": {"a": 5.257, "b": 12.41, "c": 6.74, "beta": 112.95}, "sites": [["Gd", "4e", 0.1385, 0.0527, 0.2993], ["Mo", "4e", 0.4223, 0.1428, 0.8701], ["O", "4e", 0.1953, 0.0661, 0.9606], ["O", "4e", 0.2665, 0.6535, 0.4106], ["O", "4e", 0.308, 0.2257, 0.2927], ["O", "4e", 0.4939, 0.0695, 0.6658], ["F", "4e", 0.0459, 0.5991, 0.9616]], "relaxed_in": "r²SCAN", "starting_structure": "a calculated one from the Materials Project"}, "values": {"gap_slope_with_pressure_meV_per_GPa": 4.5, "gap_slope_with_log_volume_eV": -0.39, "least_direct_gap_slope_with_log_volume_eV": -0.41, "log_moment_slope_with_log_volume": 0.01, "hydrostatic_bulk_modulus_GPa": 85.8}, "ground_state": {"method": "r²SCAN", "program": "dft", "energy_above_hull_meV_per_atom": 0, "band_gap_eV": 4.22, "magnetic_order": "antiferromagnetic", "kind_of_order_is_decided_in_this_method": false}, "notes_on_the_results": {"notes": ["With 2% less and more volume (steps of 0.02 in ln V), and the shape and atoms relaxed, in the same magnetic order, the pressure changes by +1.78 and −1.65 GPa, which is a bulk modulus of 85.8 GPa. Each 1% of volume changes a by 0.33%, b by 0.33% and c by 0.30%, and the angles too.", "The r²SCAN gap changes by +8 meV when squeezed and by −8 meV when stretched, so dE/d ln V is −0.39 eV and dE/dP is 4.5 meV per GPa.", "The least direct gap changes by +7 meV when squeezed and by −10 meV when stretched, so its dE/d ln V is −0.41 eV and its dE/dP is 4.7 meV per GPa.", "The integral of the spin density's size, which is 1.01 μB per atom, changes by −0.02% when squeezed and by +0.02% when stretched, so d ln m/d ln V is 0.01.", "A slope of under 1 eV in the volume is within the method's error, so even its sign is unsure.", "The remaining notes are on the crystal's structure and ground state.", "The magnetic order is undecided, since the lowest states are too close to rank with confidence."]}, "run_times": {"this_property": ["r²SCAN relaxation in a fixed cell, 7 runs (28 atoms, 96 k-points, spin-polarised): from 87 s (2 steps) to 3.9 min (6 steps) on 16 vCPUs (AMD EPYC), summing to 18 min.", "r²SCAN single point with band energies, 3 runs (28 atoms, 96 k-points, bands at 35 k-points, spin-polarised): 52 to 67 s each on 16 vCPUs (AMD EPYC), summing to 2.9 min.", "Together these used 5.7 vCPU-hours."]}}